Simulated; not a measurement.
{"series": "On CaF₂(111), HL hands one L to one Ca atom, and leaves with one of the surface's halogen atoms", "what_changes": "the ligand L", "about": "These values are gathered from the members' own records, and the series may have further members that aren't given here. A pair of members is compared in the methods that have both. The methods disagree on it if two put it in opposite orders, each by more than any stated margin, and it's otherwise too close to tell if one is within that margin. Signs are counted likewise. A percentage is null where the mean size is within the margin. Agreement between methods doesn't show that they're right.", "quantities": [{"quantity": "the barrier from the lowest earlier minimum on the surface to the saddle, in eV", "methods_and_checks": ["A model of a step in thermal atomic layer etching. Materials and reagents are varied systematically, so this pair needn't be a known or workable etch. A star marks what is bound to the surface. Each gas is the one written molecule, though some would condense or form dimers, as those of Al and Ga do strongly. Plane-wave PAW DFT on slabs in the DFT code, with no zero-point terms. A learned potential proposed the structures, r²SCAN+rVV10 converged them, and any other method is a single point on those. This sort missed our check against the temperatures at which chlorosilanes begin to exchange Cl for F on fluoride powders, which tests only an order. Over 14 cases, the path's highest point over the free reagent in r²SCAN+rVV10 put 16 of 22 like pairs (73%) in the measured order, where the mark was 75% and chance gives 50%. No other reagent or sort of surface was tested. Si(CH₃)₄, which doesn't react, lay above SiCl₄ on 5 of the 5 fluorides that have both values, where the mark was 5 of 6. No single step's measured barrier was found. RPBE has no dispersion term, so can put a state that dispersion binds, as it does a large adsorbed molecule, far too high. The methods' agreement is therefore also counted without it. A search with twice the effort and another seed led DFT to a highest saddle or a product over 0.1 eV lower in 8 of 28 repeated cases (by up to 1.19 eV), and to another sort of outcome in 3. On bare oxides alone, it found a lower one in 4 of 7. "], "members": [{"member": "Br", "note": "F* + HBr → Br* + HF. H goes to a bridging F of the same Ca atom. Another pose relaxed to a reacted state, so there may be an easier way. The H–F bond is already made at the path's start, and its forming may have a barrier. In r²SCAN+rVV10 this path's own products lie 0.1 eV above the saddle. Its own record lists a doubt. Its path starts with one bond already parted, for which no saddle was located.", "r²SCAN+rVV10": 0.07, "HSE06-D3(BJ)": 0.06, "rev-vdW-DF2": 0.1, "RPBE": 0.11, "ωB97M-V": 0.05}, {"member": "Cl", "note": "F* + HCl → Cl* + HF. H goes to a bridging F of the same Ca atom. The H–F bond is already made at the path's start, and its forming may have a barrier. In r²SCAN+rVV10 this path's own products lie 0.2 eV above the saddle.", "r²SCAN+rVV10": 0.1, "HSE06-D3(BJ)": 0.09, "rev-vdW-DF2": 0.13, "RPBE": 0.14, "ωB97M-V": 0.08}, {"member": "acac", "note": "F* + Hacac → acac* + HF. acac is acetylacetonate. H goes to a bridging F that isn't bonded to that Ca atom. In r²SCAN+rVV10 this path's own products lie 0.7 eV above the saddle. Its own record lists a doubt.", "r²SCAN+rVV10": 0.74, "HSE06-D3(BJ)": 0.75, "rev-vdW-DF2": 0.73, "RPBE": 0.8, "ωB97M-V": 0.84}, {"member": "hfac", "note": "F* + Hhfac → hfac* + HF. hfac is hexafluoroacetylacetonate. H goes to a bridging F that isn't bonded to that Ca atom. The path rises with no saddle."}], "agreement": {"margin": 0.03, "all methods but RPBE": {"on_each_member's_sign": {"agree": 3, "disagree": 0}, "on_each_pair's_order": {"agree": 2, "disagree": 0, "too_close_to_tell": 1}}, "all methods": {"on_each_member's_sign": {"agree": 3, "disagree": 0}, "on_each_pair's_order": {"agree": 2, "disagree": 0, "too_close_to_tell": 1}}, "HSE06-D3(BJ) against r²SCAN+rVV10": {"on_each_member's_sign": {"agree": 3, "disagree": 0}, "on_each_pair's_order": {"agree": 2, "disagree": 0, "too_close_to_tell": 1}, "mean_difference": -0.00333, "mean_absolute_difference_as_percent_of_the_mean_size": 3.3, "mean_absolute_difference_in_changes_between_members_as_percent_of_their_mean_size": 3.0}, "rev-vdW-DF2 against r²SCAN+rVV10": {"on_each_member's_sign": {"agree": 3, "disagree": 0}, "on_each_pair's_order": {"agree": 2, "disagree": 0, "too_close_to_tell": 1}, "mean_difference": 0.0167, "mean_absolute_difference_as_percent_of_the_mean_size": 7.7, "mean_absolute_difference_in_changes_between_members_as_percent_of_their_mean_size": 6.0}, "ωB97M-V against r²SCAN+rVV10": {"on_each_member's_sign": {"agree": 3, "disagree": 0}, "on_each_pair's_order": {"agree": 2, "disagree": 0, "too_close_to_tell": 1}, "mean_difference": 0.02, "mean_absolute_difference_as_percent_of_the_mean_size": 15.4, "mean_absolute_difference_in_changes_between_members_as_percent_of_their_mean_size": 17.9}, "RPBE against r²SCAN+rVV10": {"on_each_member's_sign": {"agree": 3, "disagree": 0}, "on_each_pair's_order": {"agree": 2, "disagree": 0, "too_close_to_tell": 1}, "mean_difference": 0.0467, "mean_absolute_difference_as_percent_of_the_mean_size": 15.4, "mean_absolute_difference_in_changes_between_members_as_percent_of_their_mean_size": 3.0}}}, {"quantity": "the largest rise on the whole way from the reactants to the products, any desorption included, in eV", "methods_and_checks": ["A model of a step in thermal atomic layer etching. Materials and reagents are varied systematically, so this pair needn't be a known or workable etch. A star marks what is bound to the surface. Each gas is the one written molecule, though some would condense or form dimers, as those of Al and Ga do strongly. Plane-wave PAW DFT on slabs in the DFT code, with no zero-point terms. A learned potential proposed the structures, r²SCAN+rVV10 converged them, and any other method is a single point on those. This sort missed our check against the temperatures at which chlorosilanes begin to exchange Cl for F on fluoride powders, which tests only an order. Over 14 cases, the path's highest point over the free reagent in r²SCAN+rVV10 put 16 of 22 like pairs (73%) in the measured order, where the mark was 75% and chance gives 50%. No other reagent or sort of surface was tested. Si(CH₃)₄, which doesn't react, lay above SiCl₄ on 5 of the 5 fluorides that have both values, where the mark was 5 of 6. No single step's measured barrier was found. RPBE has no dispersion term, so can put a state that dispersion binds, as it does a large adsorbed molecule, far too high. The methods' agreement is therefore also counted without it. A search with twice the effort and another seed led DFT to a highest saddle or a product over 0.1 eV lower in 8 of 28 repeated cases (by up to 1.19 eV), and to another sort of outcome in 3. On bare oxides alone, it found a lower one in 4 of 7. "], "members": [{"member": "Br", "note": "F* + HBr → Br* + HF. H goes to a bridging F of the same Ca atom. Another pose relaxed to a reacted state, so there may be an easier way. The H–F bond is already made at the path's start, and its forming may have a barrier. In r²SCAN+rVV10 this path's own products lie 0.1 eV above the saddle. In r²SCAN+rVV10 it is the leaving molecule's desorption (with any later settling of the surface), after the exchange, from the most strongly bound state that a separate search found, into which no path was calculated. Along the path alone it's 0.42 eV. Its own record lists a doubt. Its path starts with one bond already parted, for which no saddle was located.", "r²SCAN+rVV10": 0.72, "HSE06-D3(BJ)": 0.67, "rev-vdW-DF2": 0.63, "RPBE": 0.33, "ωB97M-V": 0.58}, {"member": "Cl", "note": "F* + HCl → Cl* + HF. H goes to a bridging F of the same Ca atom. The H–F bond is already made at the path's start, and its forming may have a barrier. In r²SCAN+rVV10 this path's own products lie 0.2 eV above the saddle. In r²SCAN+rVV10 it is the leaving molecule's desorption (with any later settling of the surface), after the exchange, from the most strongly bound state that a separate search found, into which no path was calculated. Along the path alone it's 0.46 eV.", "r²SCAN+rVV10": 0.74, "HSE06-D3(BJ)": 0.68, "rev-vdW-DF2": 0.64, "RPBE": 0.34, "ωB97M-V": 0.6}, {"member": "acac", "note": "F* + Hacac → acac* + HF. acac is acetylacetonate. H goes to a bridging F that isn't bonded to that Ca atom. In r²SCAN+rVV10 this path's own products lie 0.7 eV above the saddle. Its own record lists a doubt.", "r²SCAN+rVV10": 1.44, "HSE06-D3(BJ)": 1.33, "rev-vdW-DF2": 1.35, "RPBE": 1.27, "ωB97M-V": 1.36}, {"member": "hfac", "note": "F* + Hhfac → hfac* + HF. hfac is hexafluoroacetylacetonate. H goes to a bridging F that isn't bonded to that Ca atom. The path was followed only to where the leaving halogen is still bonded to the surface, so a saddle may follow, and the rise may be larger. No saddle was found on its path. Its own record lists a doubt.", "r²SCAN+rVV10": 1.05, "HSE06-D3(BJ)": 0.91, "rev-vdW-DF2": 0.95, "RPBE": 1.06, "ωB97M-V": 1.02}], "agreement": {"margin": 0.03, "all methods but RPBE": {"on_each_member's_sign": {"agree": 4, "disagree": 0}, "on_each_pair's_order": {"agree": 5, "disagree": 0, "too_close_to_tell": 1}}, "all methods": {"on_each_member's_sign": {"agree": 4, "disagree": 0}, "on_each_pair's_order": {"agree": 5, "disagree": 0, "too_close_to_tell": 1}}, "HSE06-D3(BJ) against r²SCAN+rVV10": {"on_each_member's_sign": {"agree": 4, "disagree": 0}, "on_each_pair's_order": {"agree": 5, "disagree": 0, "too_close_to_tell": 1}, "mean_difference": -0.09, "mean_absolute_difference_as_percent_of_the_mean_size": 9.1, "mean_absolute_difference_in_changes_between_members_as_percent_of_their_mean_size": 13.0}, "rev-vdW-DF2 against r²SCAN+rVV10": {"on_each_member's_sign": {"agree": 4, "disagree": 0}, "on_each_pair's_order": {"agree": 5, "disagree": 0, "too_close_to_tell": 1}, "mean_difference": -0.095, "mean_absolute_difference_as_percent_of_the_mean_size": 9.6, "mean_absolute_difference_in_changes_between_members_as_percent_of_their_mean_size": 1.6}, "ωB97M-V against r²SCAN+rVV10": {"on_each_member's_sign": {"agree": 4, "disagree": 0}, "on_each_pair's_order": {"agree": 5, "disagree": 0, "too_close_to_tell": 1}, "mean_difference": -0.0975, "mean_absolute_difference_as_percent_of_the_mean_size": 9.9, "mean_absolute_difference_in_changes_between_members_as_percent_of_their_mean_size": 15.8}, "RPBE against r²SCAN+rVV10": {"on_each_member's_sign": {"agree": 4, "disagree": 0}, "on_each_pair's_order": {"agree": 5, "disagree": 0, "too_close_to_tell": 1}, "mean_difference": -0.237, "mean_absolute_difference_as_percent_of_the_mean_size": 24.6, "mean_absolute_difference_in_changes_between_members_as_percent_of_their_mean_size": 58.7}}}, {"quantity": "the saddle's energy from the gas, in eV", "methods_and_checks": ["A model of a step in thermal atomic layer etching. Materials and reagents are varied systematically, so this pair needn't be a known or workable etch. A star marks what is bound to the surface. Each gas is the one written molecule, though some would condense or form dimers, as those of Al and Ga do strongly. Plane-wave PAW DFT on slabs in the DFT code, with no zero-point terms. A learned potential proposed the structures, r²SCAN+rVV10 converged them, and any other method is a single point on those. This sort missed our check against the temperatures at which chlorosilanes begin to exchange Cl for F on fluoride powders, which tests only an order. Over 14 cases, the path's highest point over the free reagent in r²SCAN+rVV10 put 16 of 22 like pairs (73%) in the measured order, where the mark was 75% and chance gives 50%. No other reagent or sort of surface was tested. Si(CH₃)₄, which doesn't react, lay above SiCl₄ on 5 of the 5 fluorides that have both values, where the mark was 5 of 6. No single step's measured barrier was found. RPBE has no dispersion term, so can put a state that dispersion binds, as it does a large adsorbed molecule, far too high. The methods' agreement is therefore also counted without it. A search with twice the effort and another seed led DFT to a highest saddle or a product over 0.1 eV lower in 8 of 28 repeated cases (by up to 1.19 eV), and to another sort of outcome in 3. On bare oxides alone, it found a lower one in 4 of 7. "], "members": [{"member": "Br", "note": "F* + HBr → Br* + HF. H goes to a bridging F of the same Ca atom. Another pose relaxed to a reacted state, so there may be an easier way. The H–F bond is already made at the path's start, and its forming may have a barrier. In r²SCAN+rVV10 this path's own products lie 0.1 eV above the saddle. Its own record lists a doubt. Its path starts with one bond already parted, for which no saddle was located.", "r²SCAN+rVV10": -0.39, "HSE06-D3(BJ)": -0.46, "rev-vdW-DF2": -0.21, "RPBE": 0.16, "ωB97M-V": -0.23}, {"member": "Cl", "note": "F* + HCl → Cl* + HF. H goes to a bridging F of the same Ca atom. The H–F bond is already made at the path's start, and its forming may have a barrier. In r²SCAN+rVV10 this path's own products lie 0.2 eV above the saddle.", "r²SCAN+rVV10": -0.35, "HSE06-D3(BJ)": -0.38, "rev-vdW-DF2": -0.2, "RPBE": 0.16, "ωB97M-V": -0.18}, {"member": "acac", "note": "F* + Hacac → acac* + HF. acac is acetylacetonate. H goes to a bridging F that isn't bonded to that Ca atom. In r²SCAN+rVV10 this path's own products lie 0.7 eV above the saddle. Its own record lists a doubt.", "r²SCAN+rVV10": -0.16, "HSE06-D3(BJ)": -0.15, "rev-vdW-DF2": 0.04, "RPBE": 0.96, "ωB97M-V": -0.06}, {"member": "hfac", "note": "F* + Hhfac → hfac* + HF. hfac is hexafluoroacetylacetonate. H goes to a bridging F that isn't bonded to that Ca atom. The path rises with no saddle."}], "agreement": {"margin": 0.03, "all methods but RPBE": {"on_each_member's_sign": {"agree": 2, "disagree": 1}, "on_each_pair's_order": {"agree": 2, "disagree": 0, "too_close_to_tell": 1}}, "all methods": {"on_each_member's_sign": {"agree": 0, "disagree": 3}, "on_each_pair's_order": {"agree": 2, "disagree": 0, "too_close_to_tell": 1}}, "HSE06-D3(BJ) against r²SCAN+rVV10": {"on_each_member's_sign": {"agree": 3, "disagree": 0}, "on_each_pair's_order": {"agree": 3, "disagree": 0}, "mean_difference": -0.03, "mean_absolute_difference_as_percent_of_the_mean_size": 12.2, "mean_absolute_difference_in_changes_between_members_as_percent_of_their_mean_size": 34.8}, "rev-vdW-DF2 against r²SCAN+rVV10": {"on_each_member's_sign": {"agree": 2, "disagree": 1}, "on_each_pair's_order": {"agree": 2, "disagree": 0, "too_close_to_tell": 1}, "mean_difference": 0.177, "mean_absolute_difference_as_percent_of_the_mean_size": 58.9, "mean_absolute_difference_in_changes_between_members_as_percent_of_their_mean_size": 21.7}, "ωB97M-V against r²SCAN+rVV10": {"on_each_member's_sign": {"agree": 3, "disagree": 0}, "on_each_pair's_order": {"agree": 3, "disagree": 0}, "mean_difference": 0.143, "mean_absolute_difference_as_percent_of_the_mean_size": 47.8, "mean_absolute_difference_in_changes_between_members_as_percent_of_their_mean_size": 30.4}, "RPBE against r²SCAN+rVV10": {"on_each_member's_sign": {"agree": 0, "disagree": 3}, "on_each_pair's_order": {"agree": 2, "disagree": 0, "too_close_to_tell": 1}, "mean_difference": 0.727, "mean_absolute_difference_as_percent_of_the_mean_size": 242.2, "mean_absolute_difference_in_changes_between_members_as_percent_of_their_mean_size": 265.2}}}, {"quantity": "the reaction energy, in eV", "methods_and_checks": ["A model of a step in thermal atomic layer etching. Materials and reagents are varied systematically, so this pair needn't be a known or workable etch. A star marks what is bound to the surface. Each gas is the one written molecule, though some would condense or form dimers, as those of Al and Ga do strongly. Plane-wave PAW DFT on slabs in the DFT code, with no zero-point terms. A learned potential proposed the structures, r²SCAN+rVV10 converged them, and any other method is a single point on those. This sort missed our check against the temperatures at which chlorosilanes begin to exchange Cl for F on fluoride powders, which tests only an order. Over 14 cases, the path's highest point over the free reagent in r²SCAN+rVV10 put 16 of 22 like pairs (73%) in the measured order, where the mark was 75% and chance gives 50%. No other reagent or sort of surface was tested. Si(CH₃)₄, which doesn't react, lay above SiCl₄ on 5 of the 5 fluorides that have both values, where the mark was 5 of 6. No single step's measured barrier was found. RPBE has no dispersion term, so can put a state that dispersion binds, as it does a large adsorbed molecule, far too high. The methods' agreement is therefore also counted without it. A search with twice the effort and another seed led DFT to a highest saddle or a product over 0.1 eV lower in 8 of 28 repeated cases (by up to 1.19 eV), and to another sort of outcome in 3. On bare oxides alone, it found a lower one in 4 of 7. "], "members": [{"member": "Br", "note": "F* + HBr → Br* + HF. Its own record lists a doubt.", "r²SCAN+rVV10": -0.27, "HSE06-D3(BJ)": -0.45, "rev-vdW-DF2": -0.15, "RPBE": -0.01, "ωB97M-V": -0.28}, {"member": "Cl", "note": "F* + HCl → Cl* + HF.", "r²SCAN+rVV10": -0.19, "HSE06-D3(BJ)": -0.33, "rev-vdW-DF2": -0.11, "RPBE": 0.01, "ωB97M-V": -0.2}, {"member": "acac", "note": "F* + Hacac → acac* + HF. acac is acetylacetonate. Its own record lists a doubt.", "r²SCAN+rVV10": 0.54, "HSE06-D3(BJ)": 0.43, "rev-vdW-DF2": 0.65, "RPBE": 1.27, "ωB97M-V": 0.46}, {"member": "hfac", "note": "F* + Hhfac → hfac* + HF. hfac is hexafluoroacetylacetonate. Its own record lists a doubt.", "r²SCAN+rVV10": 0.07, "HSE06-D3(BJ)": 0.09, "rev-vdW-DF2": 0.29, "RPBE": 1.06, "ωB97M-V": 0.09}], "agreement": {"margin": 0.03, "all methods but RPBE": {"on_each_member's_sign": {"agree": 4, "disagree": 0}, "on_each_pair's_order": {"agree": 6, "disagree": 0}}, "all methods": {"on_each_member's_sign": {"agree": 2, "disagree": 0, "too_close_to_tell": 2}, "on_each_pair's_order": {"agree": 5, "disagree": 0, "too_close_to_tell": 1}}, "HSE06-D3(BJ) against r²SCAN+rVV10": {"on_each_member's_sign": {"agree": 4, "disagree": 0}, "on_each_pair's_order": {"agree": 6, "disagree": 0}, "mean_difference": -0.103, "mean_absolute_difference_as_percent_of_the_mean_size": 42.1, "mean_absolute_difference_in_changes_between_members_as_percent_of_their_mean_size": 23.4}, "rev-vdW-DF2 against r²SCAN+rVV10": {"on_each_member's_sign": {"agree": 4, "disagree": 0}, "on_each_pair's_order": {"agree": 6, "disagree": 0}, "mean_difference": 0.133, "mean_absolute_difference_as_percent_of_the_mean_size": 49.5, "mean_absolute_difference_in_changes_between_members_as_percent_of_their_mean_size": 16.0}, "ωB97M-V against r²SCAN+rVV10": {"on_each_member's_sign": {"agree": 4, "disagree": 0}, "on_each_pair's_order": {"agree": 6, "disagree": 0}, "mean_difference": -0.02, "mean_absolute_difference_as_percent_of_the_mean_size": 11.2, "mean_absolute_difference_in_changes_between_members_as_percent_of_their_mean_size": 11.2}, "RPBE against r²SCAN+rVV10": {"on_each_member's_sign": {"agree": 2, "disagree": 0, "too_close_to_tell": 2}, "on_each_pair's_order": {"agree": 5, "disagree": 0, "too_close_to_tell": 1}, "mean_difference": 0.545, "mean_absolute_difference_as_percent_of_the_mean_size": 203.7, "mean_absolute_difference_in_changes_between_members_as_percent_of_their_mean_size": 105.6}}}, {"quantity": "the adsorption energy, in eV", "methods_and_checks": ["A model of a step in thermal atomic layer etching. Materials and reagents are varied systematically, so this pair needn't be a known or workable etch. A star marks what is bound to the surface. Each gas is the one written molecule, though some would condense or form dimers, as those of Al and Ga do strongly. Plane-wave PAW DFT on slabs in the DFT code, with no zero-point terms. A learned potential proposed the structures, r²SCAN+rVV10 converged them, and any other method is a single point on those. This sort missed our check against the temperatures at which chlorosilanes begin to exchange Cl for F on fluoride powders, which tests only an order. Over 14 cases, the path's highest point over the free reagent in r²SCAN+rVV10 put 16 of 22 like pairs (73%) in the measured order, where the mark was 75% and chance gives 50%. No other reagent or sort of surface was tested. Si(CH₃)₄, which doesn't react, lay above SiCl₄ on 5 of the 5 fluorides that have both values, where the mark was 5 of 6. No single step's measured barrier was found. RPBE has no dispersion term, so can put a state that dispersion binds, as it does a large adsorbed molecule, far too high. The methods' agreement is therefore also counted without it. A search with twice the effort and another seed led DFT to a highest saddle or a product over 0.1 eV lower in 8 of 28 repeated cases (by up to 1.19 eV), and to another sort of outcome in 3. On bare oxides alone, it found a lower one in 4 of 7. "], "members": [{"member": "Cl", "note": "F* + HCl → Cl* + HF.", "r²SCAN+rVV10": -0.45, "HSE06-D3(BJ)": -0.47, "rev-vdW-DF2": -0.33, "RPBE": 0.02, "ωB97M-V": -0.26}, {"member": "acac", "note": "F* + Hacac → acac* + HF. acac is acetylacetonate. Its own record lists a doubt.", "r²SCAN+rVV10": -0.9, "HSE06-D3(BJ)": -0.9, "rev-vdW-DF2": -0.7, "RPBE": 0.17, "ωB97M-V": -0.9}, {"member": "hfac", "note": "F* + Hhfac → hfac* + HF. hfac is hexafluoroacetylacetonate. Its own record lists a doubt.", "r²SCAN+rVV10": -0.98, "HSE06-D3(BJ)": -0.82, "rev-vdW-DF2": -0.66, "RPBE": 0.49, "ωB97M-V": -0.93}], "agreement": {"margin": 0.03, "all methods but RPBE": {"on_each_member's_sign": {"agree": 3, "disagree": 0}, "on_each_pair's_order": {"agree": 2, "disagree": 1}}, "all methods": {"on_each_member's_sign": {"agree": 0, "disagree": 2, "too_close_to_tell": 1}, "on_each_pair's_order": {"agree": 0, "disagree": 3}}, "HSE06-D3(BJ) against r²SCAN+rVV10": {"on_each_member's_sign": {"agree": 3, "disagree": 0}, "on_each_pair's_order": {"agree": 2, "disagree": 1}, "mean_difference": 0.0467, "mean_absolute_difference_as_percent_of_the_mean_size": 7.7, "mean_absolute_difference_in_changes_between_members_as_percent_of_their_mean_size": 34.0}, "rev-vdW-DF2 against r²SCAN+rVV10": {"on_each_member's_sign": {"agree": 3, "disagree": 0}, "on_each_pair's_order": {"agree": 2, "disagree": 1}, "mean_difference": 0.213, "mean_absolute_difference_as_percent_of_the_mean_size": 27.5, "mean_absolute_difference_in_changes_between_members_as_percent_of_their_mean_size": 37.7}, "ωB97M-V against r²SCAN+rVV10": {"on_each_member's_sign": {"agree": 3, "disagree": 0}, "on_each_pair's_order": {"agree": 2, "disagree": 0, "too_close_to_tell": 1}, "mean_difference": 0.08, "mean_absolute_difference_as_percent_of_the_mean_size": 10.3, "mean_absolute_difference_in_changes_between_members_as_percent_of_their_mean_size": 35.8}, "RPBE against r²SCAN+rVV10": {"on_each_member's_sign": {"agree": 0, "disagree": 2, "too_close_to_tell": 1}, "on_each_pair's_order": {"agree": 0, "disagree": 3}, "mean_difference": 1.0, "mean_absolute_difference_as_percent_of_the_mean_size": 129.2, "mean_absolute_difference_in_changes_between_members_as_percent_of_their_mean_size": 188.7}}}]}